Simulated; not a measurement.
{"formula": "Sr4InO5", "space_group": "I4", "property": "Bader charges", "method": {"name": "r²SCAN, with Bader's analysis of the density", "program": "our DFT code", "known_error": "In our tests on over 100 crystals, our DFT code's and VASP's mean charges of an element differed by 0.01 e in the median, and by about 0.3 e at most, in perchlorates, where our DFT code's match a calculation with all the electrons."}, "notes": ["Sites are numbered by element in the order of the structure's list, and are given only where an element's atoms differ by 0.05 e or more.", "A Bader charge is not an oxidation state: in a salt it's usually smaller, and in an alloy it also counts how the atoms share the space.", "Our own script averages the atoms' charges, and gives any maximum of the density on a bond between two like atoms of a non-metal or metalloid to those atoms.", "Electrons between the atoms, as in an electride, count as an atom's unless the density has a maximum there."], "structure": {"cell": {"a": 8.055, "c": 5.18}, "sites": [["Sr", "8c", 0.1022, 0.2977, 0], ["In", "2a", 0, 0, 0.4924], ["O", "2a", 0, 0, 0.0799], ["O", "8c", 0.0992, 0.3008, 0.4989]], "relaxed_in": "r²SCAN", "starting_structure": "a calculated one from the Alexandria database"}, "values": {"mean_charges_e": {"Sr": 1.54, "In": 1.13, "O": -1.46}, "charges_of_unlike_sites_e": {"O1": -1.4, "O2": -1.47}, "mean_basin_volumes_Å3": {"Sr": 16.7, "In": 19.7, "O": 16.3}}, "ground_state": {"method": "r²SCAN", "program": "our DFT code", "energy_above_hull_meV_per_atom": 125, "magnetic_order": "none"}, "run_times": {"this_property": ["Our DFT code, r²SCAN single point with Bader charges (10 atoms, 640 k-points): 24 s on 4 vCPUs (AMD EPYC)."]}}